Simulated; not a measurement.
{"material": "amorphous Ge₂₅As₁₄Se₆₁", "nominal_atomic_percent": {"As": 14.0, "Ge": 25.0, "Se": 61.0}, "how_its_cells_were_made": "A learned potential (a NEP) cooled 6 melts of about 100 atoms (starting temperature 1200 K) at 0.7 K/ps, under 0.3 GPa, and another, PET-MAD, annealed them. VASP, in r²SCAN+rVV10 without spin, then relaxed each glass's atoms and volume at 0 K. The melts were cooled under a load, which was chosen to bring six trial glasses near their measured densities. So fast a quench leaves more disorder than a real glass has, and the composition may really crystallise or unmix.", "cell": "Number 3 of 6. One cell's values scatter about the glass's.", "atoms_in_the_cell": {"As": 14, "Ge": 25, "Se": 61}, "structure": {"method": "A learned potential's quench, last relaxed in r²SCAN+rVV10 by our DFT code.", "cubic_cell_side_angstrom": 14.468, "positions_angstrom": {"As": [[10.19, 3.96, 10.25], [8.88, 8.37, 5.1], [11.74, 8.51, 8.92], [10.23, 1.22, 12.81], [13.52, 7.21, 1.69], [12.93, 9.01, 3.45], [10.35, 12.95, 8.96], [1.58, 7.2, 11.8], [12.46, 1.63, 1.0], [10.82, 1.54, 10.42], [8.98, 11.55, 7.38], [7.29, 9.87, 11.83], [14.08, 11.44, 8.93], [7.24, 3.19, 4.94]], "Ge": [[6.6, 10.52, 0.57], [9.2, 4.08, 0.66], [0.24, 8.65, 13.38], [1.22, 11.01, 10.79], [4.47, 2.12, 11.13], [2.58, 3.85, 1.99], [8.35, 9.41, 8.57], [14.3, 0.19, 7.2], [4.87, 12.28, 6.95], [2.62, 6.51, 0.54], [2.37, 9.47, 6.21], [3.06, 14.09, 12.27], [12.87, 4.95, 8.65], [14.44, 2.07, 3.91], [11.65, 11.63, 2.12], [1.54, 0.72, 0.86], [4.6, 11.04, 3.61], [9.18, 11.64, 14.03], [1.15, 3.47, 8.43], [7.4, 3.84, 12.15], [1.43, 7.07, 8.08], [6.55, 14.05, 4.18], [6.03, 0.74, 7.74], [9.76, 5.6, 3.7], [11.88, 12.75, 5.62]], "Se": [[3.62, 7.41, 13.1], [1.89, 1.38, 7.51], [2.26, 8.89, 10.24], [2.16, 1.71, 11.56], [10.84, 14.34, 7.02], [1.23, 8.43, 1.18], [6.27, 13.01, 8.73], [2.81, 4.72, 9.38], [10.68, 5.92, 1.56], [10.74, 9.5, 2.57], [8.59, 11.96, 11.75], [10.7, 4.39, 7.94], [11.36, 3.15, 13.86], [12.97, 3.37, 2.58], [7.86, 3.78, 9.83], [4.7, 13.17, 2.67], [14.42, 4.97, 6.84], [4.86, 2.54, 8.79], [10.97, 7.02, 5.18], [8.88, 0.3, 9.74], [14.34, 1.71, 13.94], [1.15, 4.71, 0.26], [2.79, 11.39, 7.63], [12.55, 7.99, 14.11], [14.28, 12.72, 5.75], [4.58, 14.44, 5.9], [3.14, 12.39, 10.66], [12.98, 6.82, 10.15], [1.84, 3.53, 4.23], [5.37, 0.16, 12.13], [0.35, 10.96, 12.99], [3.53, 7.54, 6.75], [2.35, 13.21, 14.35], [13.78, 3.2, 9.96], [2.37, 10.34, 3.99], [6.25, 9.85, 9.64], [0.16, 8.92, 6.69], [7.95, 1.75, 13.21], [5.34, 10.64, 13.03], [8.58, 5.54, 13.23], [5.42, 9.3, 2.2], [13.03, 1.73, 5.81], [10.9, 13.39, 3.53], [11.11, 10.66, 6.51], [13.89, 11.08, 2.48], [7.7, 7.7, 7.06], [6.24, 1.87, 3.24], [4.09, 5.69, 2.18], [0.54, 14.45, 2.89], [7.58, 12.65, 1.02], [5.98, 10.76, 5.53], [5.06, 4.07, 12.34], [13.83, 13.8, 9.45], [7.68, 6.72, 3.77], [9.6, 3.3, 4.23], [7.98, 1.61, 6.63], [9.7, 8.26, 10.19], [3.55, 1.92, 1.07], [11.41, 12.32, 14.32], [8.65, 9.36, 0.1], [12.36, 10.37, 10.3]]}}, "density": {"method": "The volume that VASP's r²SCAN+rVV10 gave after the learned potential's quench.", "known_error": "It was about 4% under the measured density in 32 chalcogenide glasses and films.", "g_per_cm3": 4.21}, "thermal_conductivity": {"method": "Calculated by the harmonic theory of Allen and Feldman, in r²SCAN+rVV10 without spin, by our plane-wave PAW DFT code. That relaxed the cell's atoms again at its volume, to 0.003 eV/Å, and found its force constants by perturbation theory, at 300 eV and Γ. They were interpolated to 4×4×4 wavevectors, with the long-ranged forces of the Born charges. A mode's diffusivity sums its couplings to the others by the heat flux, and we gave that sum's delta function a Gaussian's standard deviation of 0.41 meV, which is four spacings of the lower half of the modes. The modes have Bose–Einstein statistics, and the structure is frozen at every temperature. Anharmonicity, the long free paths of sound waves, any electrons' heat and a film's interfaces are left out.", "known_error": "It usually reads low, and it failed its check on changes. For about 35 chalcogenide glasses and films at room temperature, it gave a median of about 0.75 of the measured value, and 0.6 to 1.15 for eight in ten. Most bulk selenides read about 0.7, as did Ge₂Sb₂Te₅, the best-measured film, while one laboratory's films and two Te-rich glasses mostly read high. It followed the changes among bulk Ge–Ga–Se glasses, but among like tellurides it did worse than assuming none. Other temperatures are unchecked, and many such glasses soften or crystallise below 600 K.", "at_300_k_w_per_m_k": 0.149, "along_x_y_and_z_at_300_k_w_per_m_k": [0.135, 0.154, 0.158], "by_temperature_w_per_m_k": {"100 K": 0.131, "150 K": 0.141, "200 K": 0.145, "250 K": 0.148, "300 K": 0.149, "400 K": 0.15, "500 K": 0.151, "600 K": 0.151}}, "dielectric_response": {"method": "Perturbation theory in r²SCAN+rVV10 by our DFT code, on one shifted k-point, with the ions' part from the harmonic modes at Γ. One soft mode can dominate that part in a cell.", "known_error": "These weren't checked against measurements, and defect levels in a quenched cell's gap can inflate them. In 99 chalcogenide cells the electronic constant was a median 6% above that of a method in VASP, and the static one 9%.", "electronic_dielectric_constant": 7.01, "static_dielectric_constant": 10.5, "mean_born_charges_e": {"As": 1.29, "Ge": 2.36, "Se": -1.26}}, "run_times": ["r²SCAN+rVV10 relaxation, perturbation theory with a field and Allen–Feldman sums in our DFT code (100 atoms): 1,107 s on 16 vCPUs (AMD EPYC)."]}